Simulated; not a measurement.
{"formula": "RbTlPbF4", "space_group": "I4mm", "property": "electric field gradients and quadrupole couplings", "method": {"name": "r²SCAN", "program": "dft", "known_error": "In our tests on 74 crystals, 83 quadrupole couplings of various elements lay typically 10% from the measured ones, and within 25% four times in five, though small ones can be far off."}, "notes": ["The gradients are for atoms at rest. Vzz is the tensor's principal value of largest size. A coupling is the size of eQVzz/h, for the isotope's tabulated quadrupole moment Q (Stone, IAEA, INDC(NDS)-0833, 2021). A site's number counts its element's sites in the structure's order.", "Spin–orbit coupling is left out, which can move the gradients at and beside Tl and Pb. In our tests it moved some heavy elements' by next to nothing, and Bi's in Bi₂Se₃ by over half.", "We haven't compared a gradient at Tl and Pb with measurement, so the known error doesn't cover it.", "The remaining notes are on the crystal's structure and ground state.", "Without spin–orbit coupling, the gap in r²SCAN of a halide of Tl or Pb is typically about 10% too narrow.", "With spin–orbit coupling a gap in r²SCAN is usually too narrow, so it needn't be nearer the real one than the gap without."], "caution": "Some of these results are doubtful; see the notes after them.", "values": {"sites": {"Rb": {"Vzz_1e21_V_per_m2": -2.34, "asymmetry": 0.0, "Vzz_axis": "along c (towards a neighbouring F)", "isotope": "87Rb", "quadrupole_coupling_size_MHz": 7.55, "highest_NQR_line_MHz": 3.78}, "Tl": {"Vzz_1e21_V_per_m2": -34.1, "asymmetry": 0.0}, "Pb": {"Vzz_1e21_V_per_m2": -3.61, "asymmetry": 0.0}, "F1": {"Vzz_1e21_V_per_m2": 5.49, "asymmetry": 0.0}, "F2": {"Vzz_1e21_V_per_m2": -2.16, "asymmetry": 0.0}, "F3": {"Vzz_1e21_V_per_m2": 5.99, "asymmetry": 0.85}}}, "structure": {"cell": {"a": 4.044, "c": 17.61}, "sites": [["Rb", "2a", 0, 0, 0], ["Tl", "2a", 0, 0, 0.3305], ["Pb", "2a", 0, 0, 0.6814], ["F", "2a", 0, 0, 0.4581], ["F", "2a", 0, 0, 0.8381], ["F", "4b", 0, 0.5, 0.1189]], "relaxed_in": "r²SCAN", "starting_structure": "a calculated one from the Alexandria database"}, "ground_state": {"method": "r²SCAN", "program": "dft", "energy_above_hull_meV_per_atom": 69, "magnetic_order": "none"}, "notes_on_the_results": {"notes": ["Where the asymmetry is near 1, Vzz's sign and axis say little."]}, "run_times": {"this_property": ["r²SCAN single point with electric field gradients (7 atoms, 243 k-points): 10 s on 4 vCPUs (Intel Xeon)."]}}